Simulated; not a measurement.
{"formula": "Ca4SiN4", "space_group": "P2_1/c", "property": "point defect", "of": {"defect": "interstitial Si"}, "method": {"name": "r²SCAN supercell at one k-point, searched from several starting structures in PBEsol, relaxed in VASP, given its energies by single points in our DFT code, corrected for its size, and set against HSE06's band edges", "program": "VASP 6.6.1 for the supercells' structures, with our DFT code for their energies, our DFT code for the band edges and the permittivity, and pydefect 0.10.1 for the correction", "known_error": "This sort of defect wasn't checked systematically, but donors' levels deeper than 0.1 eV were 0.4 eV from measured ones on average, and anion vacancies' 0.6 eV; formation energies were 0.5 eV off for Schottky and Frenkel pairs, nearly all in halides, and a like calculation of neutral oxygen vacancies was 0.8 eV off. All those tests but the oxygen vacancies' had VASP's energies for the supercells, and not our DFT code's. The cells weren't relaxed again in our DFT code, which would usually change the energies only slightly."}, "notes": ["Charges from +4 to −2 were calculated, in a supercell of 72 atoms whose images lie 10.9 Å apart. There, at one mean-value k-point, away from Γ, VASP relaxed 28 defect structures with PBEsol, and then, with r²SCAN, the best at each charge that the defect held. A relaxation stops, often at its first step in the second functional, once it is predicted to gain under 4 meV more in the first or 8 meV in the second, and that gain is counted. One that runs out of steps may have up to 50 meV left. The size correction (after Kumagai and Oba) uses a static permittivity of 13.2 to 17.7 by axis.", "The remaining notes are on the crystal's structure and ground state.", "The gap in r²SCAN is typically 20 to 30% too narrow, by our tests."], "caution": "The crystal's structure or ground state is in some doubt; see the notes after the results.", "structure": {"cell": {"a": 9.138, "b": 5.958, "c": 10.952, "beta": 116.29}, "sites": [["Ca", "4e", 0.0459, 0.0805, 0.3787], ["Ca", "4e", 0.149, 0.0776, 0.154], ["Ca", "4e", 0.3548, 0.6514, 0.2317], ["Ca", "4e", 0.4194, 0.244, 0.4563], ["Si", "4e", 0.233, 0.6464, 0.4516], ["N", "4e", 0.0941, 0.7458, 0.5114], ["N", "4e", 0.1626, 0.0684, 0.8256], ["N", "4e", 0.3001, 0.621, 0.8885], ["N", "4e", 0.3984, 0.5306, 0.6047]], "relaxed_in": "r²SCAN", "starting_structure": "a measured one from the Crystallography Open Database"}, "values": {"host_band_gap_eV": 2.46, "stable_charges": [4, 3, 2, 1, -1], "further_charges_may_be_stable": true, "transition_levels": [{"charges": "+4/+3", "above_valence_band_eV": 0.39, "below_conduction_band_eV": 2.07}, {"charges": "+3/+2", "above_valence_band_eV": 1.37, "below_conduction_band_eV": 1.09}, {"charges": "+2/+1", "above_valence_band_eV": 1.44, "below_conduction_band_eV": 1.02}, {"charges": "+1/-1", "above_valence_band_eV": 1.83, "below_conduction_band_eV": 0.63}], "formation_energy_with_fermi_level_at_valence_band_top_eV": {"+4": -1.04, "+3": -0.65, "+2": 0.72, "+1": 2.16, "0": 4.06, "-1": 5.83, "-2": 8.3}, "formation_energy_with_fermi_level_in_mid_gap_eV": 3.04, "growth_for_these_energies": {"favours_the_defect": "most", "chemical_potentials_from_elements_at_0_K_eV": {"Si": -1.58}, "in_equilibrium_with": ["solid Ca₅Si₂N₆ from the Materials Project", "solid Ca₂N from the Materials Project"]}, "opposite_growth": {"chemical_potentials_from_elements_at_0_K_eV": {"Si": -3.39}, "in_equilibrium_with": ["N₂ gas at 1000 K and 1 bar", "solid Ca₇SiN₆ from the Materials Project"], "adds_to_formation_energy_eV": 1.81}, "unpaired_electrons": {"+4": 0, "+3": 1, "+2": 0, "+1": 1, "-1": 1}}, "ground_state": {"method": "r²SCAN", "program": "our DFT code", "energy_above_hull_meV_per_atom": 0, "magnetic_order": "none"}, "notes_on_the_results": {"notes": ["Aligned by the mean electrostatic potential, HSE06's valence-band top lies 0.52 eV below r²SCAN's, and its conduction-band bottom 0.11 eV above r²SCAN's, whose gap is 1.84 eV with the supercell's settings. Unless it is said below, a deep level stays put while those edges move, so its depth changes by that edge's shift.", "The formation energies and levels are from single points in our DFT code with r²SCAN, at the same k-point, on the structures that VASP relaxed: the perfect cell's and the defect's at charges of +4, +3, +2, +1, 0, −1 and −2. The elements' energies are our DFT code's too, as the chemical potentials are. The structures, the spins, the orbitals that decide which states count and the relaxation that follows a capture are VASP's. So are r²SCAN's own gap and band edges above, and the energy by which the perfect crystal traps a carrier, which therefore compares only roughly with the energies here.", "The level (+1/−1) takes more than one electron at once, but there the charge 0 lies 0.06 eV higher, so near that a negative U isn't shown.", "At a charge of +2, it has 2 N at 1.72 to 1.79 Å, and one Ca atom has moved 1.2 Å away from it. At a charge of +1, with one unpaired electron and 38% of the atoms' spin on one Si, it has 2 N at 1.76 to 1.87 Å, and one Ca atom has moved 1.0 Å away from it. At a charge of +3, with one unpaired electron and 71% of the atoms' spin on one Si, two N and one Ca, it has 3 N at 1.73 to 1.78 Å, and one Ca atom has moved 1.4 Å away from it. At a charge of +4, it has 3 N at 1.67 to 1.71 Å, and one Ca atom has moved 1.4 Å away from it. At a charge of −1, with one unpaired electron and 54% of the atoms' spin on one Si and one N, it has 1 N at 1.75 Å, and one N atom has moved 1.8 Å away from it.", "From its element at 0 K, whatever else that would form, it costs 1.58 eV less.", "At a charge of +2 the defect can capture a hole from the valence-band top, which frees 1.37 eV. Its luminescence isn't settled, since with the atoms held the charge of +3 didn't stay on the defect, so these numbers are only for information. The atoms then rearrange, by 24.0 amu^½ Å in mass-weighted distance, and give 1.49 eV to phonons, which is more than that, so it gives off no light. An atom moves by 1.5 Å or more, so that distance is too long if a like site lies nearer. By the forces that set off that motion, the phonons' mean energy is 11 meV, and so the Huang–Rhys factor is 137. The two states' parabolas cross 0.00 eV up, which is the classical barrier to capture without light. Any error in HSE06's gap passes into these energies.", "N₂ is taken as no richer than at 1000 K and 1 bar, and all else is at 0 K. With the Fermi level less than 0.26 eV above the valence-band top its energy is below zero, so it would form until it had pushed the Fermi level back.", "The size correction reaches 2.8 eV, so the energy at a charge of +4 and +3 is less sure. The level (+4/+3) lies inside r²SCAN's own valence band, and would leave the gap if it moved with that edge to HSE06's. By this method, the last hole at a charge of +4 is bound hardly more deeply, if at all, than one that traps itself in the perfect crystal, which gains 0.31 eV with its self-interaction avoided. So it may belong or pass to the host, and that charge may not be stable. The charge +2 is stable by only 0.04 eV, which is within this method's error, so it may not be stable at all. Each charge's spin was chosen at a k-point that splits degenerate levels, and in PBEsol unless another came close there, so a higher one may be the true one. Only its likeliest places were calculated, so a lower one may have been missed. Only the nearest neighbours are listed, so longer bonds may be left out. HSE06 often makes so wide a gap too narrow, by a few tenths of an eV or, in the widest, by over 2 eV, so levels may lie further from one edge or both than is given, and one just inside the true gap may be missed. The edges' error also passes into the formation energies of charged states, and of those with a shallow or localised carrier.", "The remaining notes are on the crystal's structure and ground state.", "Learned potentials relaxed some other structures of this formula and put them higher, and DFT didn't calculate them, so one may still be lower."]}, "run_times": {"this_property": ["Our DFT code, r²SCAN single point (36 atoms, 24 k-points): 13 s on 4 vCPUs (Intel Xeon 6975P-C).", "Our DFT code, HSE06 single point (36 atoms, 24 k-points): 2.1 min on 32 vCPUs (AMD EPYC).", "Our DFT code, r²SCAN single point with band energies (36 atoms, 50 k-points, bands at 4 k-points): 9 s on 16 vCPUs (AMD EPYC).", "Our DFT code, r²SCAN DFPT Γ-point phonons, permittivity and Born charges with their ground state (36 atoms, 36 k-points, further k-points of its own for the field's response): 1.9 min on 16 vCPUs (AMD EPYC).", "pydefect, finite-size charge corrections, 29 runs: 2 to 3 s each on 4 vCPUs, summing to 62 s.", "Our DFT code, r²SCAN single point, 8 runs (1 k-point): from 48 s (72 atoms) to 2.4 min (73 atoms, spin-polarised) on 4 vCPUs (Intel Xeon), summing to 13 min.", "Its runs, timed or not, include those on the perfect crystal, and any on an element, but not those behind its hull of competing phases."]}}